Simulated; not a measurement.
{"fragment": "CH3NC(CH3)(O)NCH3", "formula": "C4H9N2O", "face": "Ru(10-15)", "about": "Part of a network of reactions for the thermal atomic layer deposition of Ru on itself. The slab was cut from the crystal at rev-vdW-DF2's lattice (a = 2.711, c = 4.276 Å), and is 7.2 Å thick, with its lowest 50% of atoms held. It has narrow (0001) terraces, between steps of both close-packed sorts. In rev-vdW-DF2's tests of this slab with Cl, CO and an adatom, a finer k-mesh than the energies' moved an energy of adsorption by up to 0.01 eV (0.6%), a wider cell (where the site was the same) by 0.01 eV (0.6%), and more held layers by 0.13 eV (7.0%), where the percentages are of those energies' mean size.", "method": "Plane-wave PAW DFT. rev-vdW-DF2 made the structures and vibrations, from starts that learned potentials proposed, and r²SCAN+rVV10, optB88-vdW and RPBE are single points on those structures. optB88-vdW is close kin to rev-vdW-DF2, so their agreement shows little, and RPBE has no dispersion, so it binds large fragments too weakly. A star marks what is adsorbed. Each fragment is alone in its cell on a clean face, where a film that grows is crowded and rough. Energies are electronic, with no zero-point energy unless they say so. The slab is Ru80, with its lowest 40 atoms held, in a cell of 1.35 nm² by 25 Å, with a dipole correction. Its k-mesh is 2×2 shifted for structures and 3×3 for energies, which are extrapolated from a Gaussian smearing of 0.2 eV. Each energy had a search for lower electronic states. rev-vdW-DF2's also tested for a magnet, and the other methods have spin only where it found one. Free molecules and solids were relaxed in rev-vdW-DF2 too, in cells and meshes of their own, and each method has one cutoff for them and the slab. Atoms count as bonded within 1.22 times the sum of their covalent radii plus 0.1 Å, and hollows of different stacking aren't told apart. Wavenumbers are with the slab held still, so by the reduced mass the stretch of a bond to one of its atoms is too low, by up to about half where that atom is much the lighter.", "search": "The learned potential PET-MAD relaxed 112 starts, which were made by docking it at random sites. It then tried 96 changes to the lowest. Another learned potential relaxed 144 more starts. DFT relaxed 3 of the proposed structures.", "known_errors": ["Against 9 binding energies of H, O and small molecules on Ru, Rh and Ir, derived from measurements, the mean absolute error was 0.33 eV (29% of the mean size) in rev-vdW-DF2, 0.49 (43%) in r²SCAN+rVV10, 0.33 (29%) in optB88-vdW and 0.29 (25%) in RPBE. In rev-vdW-DF2, all of them were too strong. RPBE's error is mostly that of NH₃ and two alkanes, which it binds too weakly or not at all. In rev-vdW-DF2, 7 differences between them of over 0.2 eV (0.61 on average) were 25% off, and 100% had the right sign. So rev-vdW-DF2 missed our pass mark (0.2 eV and 25%, with differences under 50% off and 85% right in sign). Trends between faces are barely tested. No measured case had a halogen, a precursor or a large ligand, or was on Mo or a compound.", "A random 75 early fragments were searched again, about three times as hard and from another seed. In rev-vdW-DF2 that found a state over 0.1 eV lower (3% of a mean formation energy) in 6 of them, by at most 0.8 eV. The larger ones among them had had about 50 to 65 starts on PET-MAD, where later ones have 112."], "first_starts_that_became_something_else_on_PET-MAD": {"Me-amd* + O*": 23, "CH3NC(CH3)O* + CH3N*": 14, "cyclo[C(CH3)(O)N(CH3)N(CH3)]*": 6, "CH3NC(CH3)(O)NCH2* + H*": 6, "others": 5}, "formation_energy_eV": {"reaction": "4 CH4(g) + 2 NH3(g) + H2O(g) → CH3NC(CH3)(O)NCH3* + 7.5 H2(g)", "rev-vdW-DF2": 2.5, "r²SCAN+rVV10": 2.72, "optB88-vdW": 2.43, "RPBE": 5.76, "range": "3.33 eV, 99% of their mean size (0.29 eV without RPBE)", "signs": "agree"}, "in_rev-vdW-DF2": {"bonded": "N to 2 Ru (×2); O to 1 Ru", "bonds_to_the_slab_Å": {"N5–Ru(s)": [2.08, 2.15], "O11–Ru(s)": [2.04], "N12–Ru(s)": [2.08, 2.14]}, "own_bonds_Å": {"C1–N5": 1.48, "N5–C6": 1.52, "C6–C7": 1.54, "C6–O11": 1.38, "C6–N12": 1.52, "N12–C13": 1.48}, "bader_charge_e": -1.12, "bader_charges_e": {"C1": 0.27, "N5": -0.93, "C6": 1.06, "C7": 0.02, "O11": -1.02, "N12": -0.93, "C13": 0.27}, "work_function_eV": {"clean": 4.87, "with_it": 4.36}, "d_band_centre_of_the_bonded_atoms_when_clean_eV": -1.45, "largest_move_of_a_slab_atom_Å": 0.12, "wavenumbers_cm-1": "114 147 159 168 212 263 272 286 298 330 334 384 438 485 488 545 602 652 733 784 872 970 1019 1049 1064 1064 1073 1078 1097 1141 1341 1349 1354 1378 1381 1408 1411 1427 1471 2775 2786 2868 2872 2961 2963 2966 3060 3073", "poses_and_their_eV_above_it_on_the_structures_mesh": [["N to 2 Ru (×2); O to 1 Ru", 0.0], ["N to 2 Ru (×2); O to 2 Ru", 0.12], ["N to 2 Ru; O to 2 Ru; N to 1 Ru", 0.2]], "structure_Å": "C1 0.00 0.00 1.53; H2 -1.08 -0.08 1.76; H3 0.13 0.93 0.95; H4 0.57 0.09 2.47; N5 0.45 -1.15 0.72; C6 -0.01 -2.44 1.38; C7 0.29 -2.42 2.89; H8 -0.25 -1.59 3.36; H9 -0.07 -3.34 3.36; H10 1.37 -2.31 3.08; O11 -1.36 -2.59 1.20; N12 0.72 -3.60 0.72; C13 0.52 -4.83 1.51; H14 1.09 -4.80 2.45; H15 0.85 -5.71 0.93; H16 -0.55 -4.98 1.74; Ru(s) 0.00 -1.06 -1.37; Ru(s) 2.31 -0.84 -0.16; Ru(s) -2.06 -2.66 -0.72; Ru(s) 0.29 -3.78 -1.38; Ru(s) 2.60 -3.50 -0.16"}, "run_times": ["a search for a fragment's poses with the learned potential PET-MAD (96 atoms): 1,744 s on 16 vCPUs (Intel Xeon).", "relaxations with a learned potential, and not DFT (96 atoms): 38 s on one shared H100.", "rev-vdW-DF2 relaxation of a slab, 4 runs (80 to 96 atoms): 45 to 346 s each on 16 vCPUs (AMD EPYC, Intel Xeon).", "rev-vdW-DF2 single point on a slab, with a search for lower electronic states, 3 runs (80 to 96 atoms): 31 to 1,458 s each on 16 vCPUs (AMD EPYC, Intel Xeon).", "r²SCAN+rVV10 single point on a slab, with a search for lower electronic states, 2 runs (80 to 96 atoms): 170 to 515 s each on 16 vCPUs (AMD EPYC, Intel Xeon).", "optB88-vdW single point on a slab, with a search for lower electronic states, 2 runs (80 to 96 atoms): 45 to 70 s each on 16 vCPUs (AMD EPYC).", "RPBE single point on a slab, with a search for lower electronic states, 2 runs (80 to 96 atoms): 39 to 54 s each on 16 vCPUs (AMD EPYC).", "rev-vdW-DF2 force constants of an adsorbate by finite differences in the DFT code, 3 runs (96 atoms): 773 to 2,486 s each on 16 vCPUs (AMD EPYC, Intel Xeon)."]}